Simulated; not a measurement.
{"layers_of": "I", "formula": "I", "series": "Only the coverage changes.", "face": "Al₃Sc(111)", "about": "Part of a network of reactions for the thermal atomic layer deposition of Al3Sc on itself. The slab was cut from the crystal at rev-vdW-DF2's lattice (a = 4.094 Å), and is 7.3 Å thick, with its lowest 50% of atoms held and Al and Sc outermost. In rev-vdW-DF2 it had the lowest surface energy of 9 endings of 5 low-index faces that aren't polar, each in its smallest cell, at chemical potentials midway between those of the film's equilibria with its two neighbouring solids. In rev-vdW-DF2's tests of this slab with Cl, CO and an adatom, a finer k-mesh than the energies' moved an energy of adsorption by up to 0.03 eV (2.3%), a wider cell (where the site was the same) by 0.04 eV (2.8%), and more held layers by 0.11 eV (7.6%), where the percentages are of those energies' mean size.", "method": "Plane-wave PAW DFT in our DFT code. rev-vdW-DF2 made the structures and vibrations, from starts that learned potentials proposed, and r²SCAN+rVV10, optB88-vdW and RPBE are single points on those structures. optB88-vdW is close kin to rev-vdW-DF2, so their agreement shows little. RPBE has no dispersion, so it binds large fragments too weakly, to the slab and to each other. A star marks what is adsorbed. Energies are electronic, with no zero-point energy unless they say so. PET-MAD ran with D3 dispersion. The slab is Al48Sc16, with its lowest 32 atoms held, in a cell of 1.16 nm² by 22.5 Å, with a dipole correction. Its k-mesh is 2×2 shifted for structures and 3×3 shifted for energies, which are extrapolated from a Gaussian smearing of 0.2 eV. Each energy had a search for lower electronic states. rev-vdW-DF2's also tested for a magnet, and the other methods have spin only where it found one. Each layer is the lowest that was found with every copy whole and touching the slab, and with no atom of the slab over about 1.8 Å from its site. It has to repeat with the cell, so an order that doesn't fit is missed. Copies may not come within bonding distance, of about 1.25 single bonds, except by metal, Si or B atoms, or as bare P. Nothing here tests a layer against breaking up, or against a compound of the film.", "known_errors": ["Against 9 binding energies of H, O and small molecules on Ru, Rh and Ir, derived from measurements, the mean absolute error was 0.33 eV (29% of the mean size) in rev-vdW-DF2, 0.49 (43%) in r²SCAN+rVV10, 0.33 (29%) in optB88-vdW and 0.29 (25%) in RPBE. In rev-vdW-DF2, all of them were too strong. RPBE's error is mostly that of NH₃ and two alkanes, which it binds too weakly or not at all. In rev-vdW-DF2, 7 differences between them of over 0.2 eV (0.61 on average) were 25% off, and 100% had the right sign. So rev-vdW-DF2 missed our pass mark (0.2 eV and 25%, with differences under 50% off and 85% right in sign). Trends between faces are barely tested. No measured case had a halogen, a precursor or a large ligand, or was on Mo or a compound.", "Against the 7 densest layers seen in vacuum on Ru and Rh, the mean absolute error was 0.10 of a layer (17% of the mean size) in rev-vdW-DF2, 0.14 (23%) in r²SCAN+rVV10, 0.10 (17%) in optB88-vdW and 0.08 (14%) in RPBE. Ours end where one more molecule binds by under 30 kT, partly at assumed temperatures, and Cl's and Br's were 56% and 31% too dense in rev-vdW-DF2, though slow sticking may limit the measured ones. Against 2 measured falls of binding with coverage on Ru, the mean absolute error was 0.18 eV (41% of the mean size) in rev-vdW-DF2, 0.15 (34%) in r²SCAN+rVV10, 0.18 (40%) in optB88-vdW and 0.07 (16%) in RPBE. So rev-vdW-DF2 met our pass mark (20% in the layers, and 0.2 eV and 50% in the falls). No measured case was of a large ligand, or on Mo or a compound.", "For 42 random fragments and faces, a search twice as long from another seed differed by 0.010 eV a copy on average over 216 counts (4% of their mean change with coverage), and 0.24 at worst, where no atom of the slab had moved by over 0.8 Å. Where one had, it was 0.037 eV a copy on average over 69 counts (11% of their mean change with coverage), and 0.23 at worst.", "In 54 random cases with no spin in the narrower cells, VASP's r²SCAN+rVV10 gave the changes in a copy's mean energy with coverage within 0.011 eV of this program's on average (2.4% of their mean size), and 0.05 eV at worst."], "search": "At each count the learned potential PET-MAD began 64 to 80 relaxations, of ordered and random arrangements and of changes to the lowest. Another learned potential also ranked the lowest, with short anneals. DFT relaxed up to 4 of each count, and a lower one may exist.", "reaction": "½ I2(g) → I*", "how_to_read": "A further copy's energy is the mean for those added since the row before. Structures have z from the clean slab's highest atom. Only the last listed copy vibrates, with everything else still, and it needn't be a typical one.", "clean_face_in_rev-vdW-DF2": {"sides_Å": [[11.58, 0.0], [-5.79, 10.03]], "repeats_of_its_smallest_cell": 4, "work_function_eV": 4.43, "highest_atoms_Å": "Sc 0.00 0.00 -0.20; Sc -2.90 5.02 -0.20; Sc 5.79 0.00 -0.20; Sc 2.89 5.02 -0.20; Al -2.90 10.00 -0.02; Al -0.01 4.99 -0.02; Al 2.89 10.00 -0.02; Al 5.78 4.99 -0.02; Al 1.43 2.52 0.00; Al -1.46 7.53 0.00; Al 7.22 2.52 0.00; Al 4.33 7.53 0.00; Al -1.43 2.53 -0.02; Al -4.32 7.54 -0.02; Al 4.36 2.53 -0.02; Al 1.47 7.54 -0.02"}, "layers": [{"copies": 1, "per_nm²": 0.9, "each_further_copy_eV": {"rev-vdW-DF2": -1.94, "r²SCAN+rVV10": -2.05, "optB88-vdW": -1.96, "RPBE": -1.52, "range": "0.53 eV, 28% of their mean size (0.11 eV without RPBE)", "signs": "agree"}, "in_rev-vdW-DF2": {"copies_by_their_bonds": {"I to 2 Al and 1 Sc": 1}, "bonds_to_the_slab_Å": {"I–Al": "3.02 to 3.03", "I–Sc": "2.88"}, "mean_bader_charge_e": -0.63, "work_function_eV": 4.48, "largest_move_of_a_slab_atom_Å": 0.12, "the_last_copy's_wavenumbers_cm-1": "26 46 103", "structure_Å": "I -4.27 5.80 2.32"}}, {"copies": 2, "per_nm²": 1.7, "each_further_copy_eV": {"rev-vdW-DF2": -1.95, "r²SCAN+rVV10": -2.07, "optB88-vdW": -1.97, "RPBE": -1.53, "range": "0.54 eV, 29% of their mean size (0.12 eV without RPBE)", "signs": "agree"}, "mean_of_all_copies_eV": {"rev-vdW-DF2": -1.95, "r²SCAN+rVV10": -2.06, "optB88-vdW": -1.96, "RPBE": -1.52}, "in_rev-vdW-DF2": {"copies_by_their_bonds": {"I to 2 Al and 1 Sc": 2}, "bonds_to_the_slab_Å": {"I–Al": "3.00 to 3.01", "I–Sc": "2.89 to 2.90"}, "to_the_nearest_other_copy_Å": "5.79", "mean_bader_charge_e": -0.64, "work_function_eV": 4.5, "largest_move_of_a_slab_atom_Å": 0.12, "the_last_copy's_wavenumbers_cm-1": "28 48 103", "structure_Å": "I 10.20 0.80 2.32; I 1.52 5.81 2.32"}}, {"copies": 3, "per_nm²": 2.6, "each_further_copy_eV": {"rev-vdW-DF2": -1.88, "r²SCAN+rVV10": -1.98, "optB88-vdW": -1.89, "RPBE": -1.43, "range": "0.55 eV, 31% of their mean size (0.10 eV without RPBE)", "signs": "agree"}, "mean_of_all_copies_eV": {"rev-vdW-DF2": -1.93, "r²SCAN+rVV10": -2.04, "optB88-vdW": -1.94, "RPBE": -1.49}, "in_rev-vdW-DF2": {"copies_by_their_bonds": {"I to 2 Al and 1 Sc": 3}, "bonds_to_the_slab_Å": {"I–Al": "2.95 to 3.08", "I–Sc": "2.90"}, "to_the_nearest_other_copy_Å": "5.16 to 5.19", "mean_bader_charge_e": -0.63, "work_function_eV": 4.56, "largest_move_of_a_slab_atom_Å": 0.14, "the_last_copy's_wavenumbers_cm-1": "28 47 102", "structure_Å": "I 10.24 0.87 2.32; I 4.33 5.71 2.32; I -0.08 8.44 2.31"}}, {"copies": 4, "per_nm²": 3.4, "each_further_copy_eV": {"rev-vdW-DF2": -1.85, "r²SCAN+rVV10": -1.95, "optB88-vdW": -1.88, "RPBE": -1.41, "range": "0.54 eV, 30% of their mean size (0.10 eV without RPBE)", "signs": "agree"}, "mean_of_all_copies_eV": {"rev-vdW-DF2": -1.91, "r²SCAN+rVV10": -2.02, "optB88-vdW": -1.92, "RPBE": -1.47}, "in_rev-vdW-DF2": {"copies_by_their_bonds": {"I to 2 Al and 1 Sc": 4}, "bonds_to_the_slab_Å": {"I–Al": "3.00 to 3.01", "I–Sc": "2.91"}, "to_the_nearest_other_copy_Å": "5.79", "mean_bader_charge_e": -0.63, "work_function_eV": 4.58, "largest_move_of_a_slab_atom_Å": 0.11, "the_last_copy's_wavenumbers_cm-1": "24 46 101", "structure_Å": "I -4.28 5.83 2.32; I 1.50 5.82 2.32; I 10.19 0.81 2.32; I 4.40 0.81 2.32"}}, {"copies": 5, "per_nm²": 4.3, "each_further_copy_eV": {"rev-vdW-DF2": -1.6, "r²SCAN+rVV10": -1.72, "optB88-vdW": -1.6, "RPBE": -0.99, "range": "0.73 eV, 49% of their mean size (0.12 eV without RPBE)", "signs": "agree"}, "mean_of_all_copies_eV": {"rev-vdW-DF2": -1.85, "r²SCAN+rVV10": -1.96, "optB88-vdW": -1.86, "RPBE": -1.37}, "in_rev-vdW-DF2": {"copies_by_their_bonds": {"I to 2 Al and 1 Sc": 5}, "bonds_to_the_slab_Å": {"I–Al": "2.77 to 3.19", "I–Sc": "2.89 to 3.02"}, "to_the_nearest_other_copy_Å": "3.72 to 5.33", "mean_bader_charge_e": -0.63, "work_function_eV": 4.55, "largest_move_of_a_slab_atom_Å": 0.22, "the_last_copy's_wavenumbers_cm-1": "25 46 100", "structure_Å": "I -0.03 1.52 2.22; I 7.65 0.58 2.32; I 3.93 0.71 2.30; I 7.34 5.90 2.32; I 1.56 5.92 2.29"}}, {"copies": 6, "per_nm²": 5.2, "each_further_copy_eV": {"rev-vdW-DF2": -1.57, "r²SCAN+rVV10": -1.68, "optB88-vdW": -1.58, "RPBE": -0.95, "range": "0.73 eV, 51% of their mean size (0.11 eV without RPBE)", "signs": "agree"}, "mean_of_all_copies_eV": {"rev-vdW-DF2": -1.8, "r²SCAN+rVV10": -1.91, "optB88-vdW": -1.81, "RPBE": -1.3}, "in_rev-vdW-DF2": {"copies_by_their_bonds": {"I to 2 Al and 1 Sc": 4, "I to 1 Al and 1 Sc": 2}, "bonds_to_the_slab_Å": {"I–Al": "2.79 to 3.12", "I–Sc": "2.87 to 3.06"}, "to_the_nearest_other_copy_Å": "3.73 to 3.99", "mean_bader_charge_e": -0.63, "work_function_eV": 4.58, "largest_move_of_a_slab_atom_Å": 0.3, "the_last_copy_is_bonded": "I to 2 Al and 1 Sc", "the_last_copy's_wavenumbers_cm-1": "40 65 97", "structure_Å": "I -0.89 1.11 2.33; I -1.05 5.77 2.29; I 6.80 5.68 2.31; I 2.87 6.88 2.26; I 6.70 1.07 2.33; I 2.89 3.06 2.27"}}, {"copies": 7, "per_nm²": 6.0, "each_further_copy_eV": {"rev-vdW-DF2": -1.42, "r²SCAN+rVV10": -1.52, "optB88-vdW": -1.45, "RPBE": -0.82, "range": "0.70 eV, 54% of their mean size (0.10 eV without RPBE)", "signs": "agree"}, "mean_of_all_copies_eV": {"rev-vdW-DF2": -1.75, "r²SCAN+rVV10": -1.85, "optB88-vdW": -1.76, "RPBE": -1.23}, "in_rev-vdW-DF2": {"copies_by_their_bonds": {"I to 2 Al and 1 Sc": 5, "I to 1 Al and 1 Sc": 1, "I to 1 Sc": 1}, "bonds_to_the_slab_Å": {"I–Al": "2.72 to 3.11", "I–Sc": "2.76 to 3.07"}, "to_the_nearest_other_copy_Å": "3.79 to 4.23", "mean_bader_charge_e": -0.62, "work_function_eV": 4.71, "largest_move_of_a_slab_atom_Å": 0.19, "the_last_copy_is_bonded": "I to 2 Al and 1 Sc", "the_last_copy's_wavenumbers_cm-1": "38 66 100", "structure_Å": "I -2.00 3.38 2.36; I 2.94 5.08 2.59; I 9.89 -0.77 2.27; I 1.71 0.95 2.25; I 7.13 6.27 2.29; I 5.70 1.82 2.27; I -0.09 8.02 2.24"}}, {"copies": 8, "per_nm²": 6.9, "each_further_copy_eV": {"rev-vdW-DF2": -1.19, "r²SCAN+rVV10": -1.31, "optB88-vdW": -1.11, "RPBE": -0.38, "range": "0.93 eV, 93% of their mean size (0.20 eV without RPBE)", "signs": "agree"}, "mean_of_all_copies_eV": {"rev-vdW-DF2": -1.68, "r²SCAN+rVV10": -1.79, "optB88-vdW": -1.68, "RPBE": -1.13}, "in_rev-vdW-DF2": {"copies_by_their_bonds": {"I to 2 Al and 1 Sc": 8}, "bonds_to_the_slab_Å": {"I–Al": "2.73 to 3.14", "I–Sc": "2.98 to 3.04"}, "to_the_nearest_other_copy_Å": "3.71 to 3.72", "mean_bader_charge_e": -0.63, "work_function_eV": 4.51, "largest_move_of_a_slab_atom_Å": 0.21, "the_last_copy's_wavenumbers_cm-1": "58 84 102", "structure_Å": "I -1.82 9.55 2.28; I 11.08 1.81 2.28; I 6.87 4.54 2.28; I -1.18 5.70 2.21; I 2.40 6.83 2.28; I 3.16 3.19 2.21; I 6.05 8.21 2.21; I 7.50 0.69 2.21"}}, {"copies": 9, "per_nm²": 7.7, "each_further_copy_eV": {"rev-vdW-DF2": -0.17, "r²SCAN+rVV10": -0.17, "optB88-vdW": -0.19, "RPBE": 0.62, "range": "0.81 eV, 282% of their mean size (0.02 eV without RPBE)", "signs": "differ, but only by RPBE's"}, "mean_of_all_copies_eV": {"rev-vdW-DF2": -1.51, "r²SCAN+rVV10": -1.61, "optB88-vdW": -1.51, "RPBE": -0.93}, "in_rev-vdW-DF2": {"copies_by_their_bonds": {"I to 2 Al and 1 Sc": 5, "I to 1 Al and 1 Sc": 3, "I to 1 Sc": 1}, "bonds_to_the_slab_Å": {"I–Al": "2.64 to 3.22", "I–Sc": "2.75 to 3.21"}, "to_the_nearest_other_copy_Å": "3.54 to 3.86", "mean_bader_charge_e": -0.61, "work_function_eV": 4.68, "largest_move_of_a_slab_atom_Å": 0.3, "the_last_copy_is_bonded": "I to 1 Al and 1 Sc", "the_last_copy's_wavenumbers_cm-1": "70 87 104", "structure_Å": "I -2.05 8.60 2.20; I 9.48 1.45 2.12; I 5.42 1.80 2.32; I 3.16 5.02 2.48; I -0.80 5.06 2.41; I 5.48 8.21 2.24; I 7.11 5.03 2.33; I 1.51 1.51 2.29; I 1.48 8.49 2.39"}}], "denser_layers": "With 10 copies DFT's relaxations left no such layer: a copy rose out of contact with the slab (1 start); two copies came within bonding distance (1 start). So the last row is where the search ended, and a real layer may saturate before or after it.", "whether_the_methods_agree_on_further_copies": {"margin_eV": 0.05, "on_each_member's_sign": {"agree": 8, "disagree": 1}, "on_each_pair's_order": {"agree": 33, "disagree": 0, "too_close_to_tell": 3}}, "run_times": ["a search for a fragment's layers with the learned potential PET-MAD (76 atoms): 1,589 s on 16 vCPUs (AMD EPYC).", "anneals by molecular dynamics, and relaxations with a learned potential, and not DFT, 10 runs (65 to 74 atoms): 83 to 142 s each on one shared H100.", "relaxations with a learned potential, and not DFT, 10 runs (65 to 74 atoms): 1 to 2 s each on one shared H100.", "rev-vdW-DF2 relaxation of a slab in our DFT code, 38 runs (64 to 74 atoms): 17 to 162 s each on 16 vCPUs (AMD EPYC).", "rev-vdW-DF2 single point on a slab in our DFT code, with a search for lower electronic states, 11 runs (64 to 73 atoms): 12 to 253 s each on 16 vCPUs (AMD EPYC).", "r²SCAN+rVV10 single point on a slab in our DFT code, with a search for lower electronic states, 10 runs (64 to 73 atoms): 69 to 169 s each on 16 vCPUs (AMD EPYC, Intel Xeon).", "optB88-vdW single point on a slab in our DFT code, with a search for lower electronic states, 10 runs (64 to 73 atoms): 24 to 59 s each on 16 vCPUs (AMD EPYC).", "RPBE single point on a slab in our DFT code, with a search for lower electronic states, 10 runs (64 to 73 atoms): 22 to 33 s each on 16 vCPUs (AMD EPYC).", "rev-vdW-DF2 force constants of an adsorbate by finite differences in our DFT code, 9 runs (65 to 73 atoms): 52 to 77 s each on 16 vCPUs (AMD EPYC)."]}